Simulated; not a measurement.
{"formula": "SeO2", "space_group": "P4_12_12", "property": "Pockels effect", "method": {"name": "r²SCAN perturbation theory for χ⁽²⁾, the Raman tensors, the Born charges and the vibrations at Γ, in a clamped cell at 0 K and at low optical frequency", "program": "Our DFT code, with our own scripts for combining those by Veithen, Gonze and Ghosez's formula", "known_error": "In our tests of χ⁽²⁾, from which the electrons' part follows, on 17 crystals with gaps over 1.5 eV in r²SCAN, a main entry was typically 15% from the one measured with infrared light and at worst 3 times it, in NaNO₂, and small entries were far rougher."}, "notes": ["The remaining notes are on the crystal's structure and ground state.", "The gap in r²SCAN is typically 20 to 30% too narrow, by our tests."], "structure": {"cell": {"a": 4.967, "c": 7.152}, "sites": [["Se", "4a", 0.0624, 0.0624, 0], ["O", "8b", 0.1452, 0.253, 0.183]], "relaxed_in": "r²SCAN", "starting_structure": "a calculated one from the Alexandria database"}, "values": {"largest_r_pm_per_V": null, "largest_n3r_pm_per_V": null, "largest_n3r_over_the_permittivity_along_the_field_pm_per_V": null, "refractive_indices_for_light_polarised": {"across c": 2.098, "along c": 2.212}}, "measured": ["Measured on SeO2 (P42/mbc): refractive index 1.76 (at 589 nm, in the basal plane).", "Measured on SeO2 (P42/mbc): refractive index 1.76 (at 589 nm)."], "ground_state": {"method": "r²SCAN", "program": "our DFT code", "energy_above_hull_meV_per_atom": 57, "magnetic_order": "none"}, "repeats": [{"of": "the Pockels tensor", "report": ["Where the record gives no value, any figure that this repeat has for it isn't a value either.", "Pockels effect: ABINIT reaches it only in the LDA, so both programs were run in that, on the same structure. ABINIT has norm-conserving potentials. Their differences in the permittivity, the Born charges and the force constants were added to those in r²SCAN, and those in χ⁽²⁾ and the Raman tensors in proportion to these tensors' size.", "There is then no value. A vibration at Γ is imaginary, at 87i cm⁻¹, so with those differences added the crystal would distort, unless zero-point motion or heat holds it. The ions' response is given only at a minimum. That vibration's kinetic energy is 86% Se and 14% O. Moving the atoms along the vibration at 87i cm⁻¹ would lower the space group to P2_12_12_1."], "run_times": {"this_calculation": ["Our DFT code, LDA DFPT Raman tensors and χ⁽²⁾ with their ground state (12 atoms, 100 k-points, further k-points of its own for the field's response): 14 s on 16 vCPUs (AMD EPYC).", "Our DFT code, LDA DFPT Γ-point phonons, permittivity and Born charges with their ground state (12 atoms, 96 k-points, further k-points of its own for the field's response): 36 s on 16 vCPUs (Intel Xeon)."]}}], "notes_on_the_results": {"notes": ["No r is given. A vibration at Γ is imaginary, at 87i cm⁻¹, so in r²SCAN the crystal would distort, unless zero-point motion or heat holds it. The ions' response is given only at a minimum. That vibration's kinetic energy is 86% Se and 14% O. Moving the atoms along the vibration at 87i cm⁻¹ would lower the space group to P2_12_12_1.", "The electrons' response keeps r²SCAN's own gap, which is about 2.9 eV on its k-mesh, though a mesh can miss the band edges. Symmetry forbids the electrons' part of r at low frequency.", "The remaining notes are on the crystal's structure and ground state.", "The crystal lies 57 meV per atom above another structure of this formula, a measured one (COD 9008418) in space group P4_2/mbc, whose strongest bonds, judged by their lengths, form chains."]}, "run_times": {"this_property": ["Our DFT code, r²SCAN DFPT Raman tensors and χ⁽²⁾ with their ground state (12 atoms, 100 k-points, further k-points of its own for the field's response): 54 s on 16 vCPUs (Intel Xeon).", "Our DFT code, r²SCAN DFPT Γ-point phonons, permittivity and Born charges with their ground state (12 atoms, 96 k-points, further k-points of its own for the field's response): 40 s on 16 vCPUs (Intel Xeon).", "Together these used 25 vCPU-minutes."]}}